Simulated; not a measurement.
{"formula": "SrMgSbBr", "space_group": "R-3m", "property": "effective masses", "method": {"name": "r²SCAN+rVV10 without spin–orbit coupling or phonons, as the bare bands' conductivity masses, averaged over each edge's carriers at 300 K", "program": "The DFT code and BoltzTraP2 26.3.1", "known_error": "In our tests against HSE06 with spin–orbit coupling, r²SCAN's mean masses were 8% off for the electrons of 12 semiconductors and 13% off for the holes of nine, which were mostly too light."}, "notes": ["A carrier's mass is the harmonic mean over directions.", "The distance to the next band is the least at one k-point, among the states within 0.1 eV of the edge.", "Spin–orbit coupling on its heavy atoms can change the masses markedly.", "Spin–orbit coupling splits a degenerate valence top, and can make the holes' density-of-states mass lighter.", "Coordinates of k are in the reciprocal axes of the conventional cell.", "The remaining notes are on the crystal's structure and ground state.", "The gap in r²SCAN+rVV10 is typically 20 to 30% too narrow, by our tests.", "With spin–orbit coupling a gap in r²SCAN+rVV10 is usually too narrow, so it needn't be nearer the real one than the gap without."], "values": {"electron_mass_mₑ": 0.35, "electron_masses_by_direction_mₑ": {"in the ab plane": 0.27, "along c": 0.92}, "electron_density_of_states_mass_mₑ": 1.0, "effective_density_of_conduction_states_at_300_K_per_cm3": 2.7e+19, "conduction_bottom_at": "zone-boundary point k = (0, 0.5, 1)", "distance_to_the_next_conduction_band_eV": 0.59, "hole_mass_mₑ": 1.0, "hole_masses_by_direction_mₑ": {"in the ab plane": 0.68, "along c": 44}, "hole_density_of_states_mass_mₑ": 2.3, "effective_density_of_valence_states_at_300_K_per_cm3": 8.8e+19, "valence_top_at": "Γ", "distance_to_the_next_valence_band_eV": 0.0}, "structure": {"cell": {"a": 4.716, "c": 39.53}, "sites": [["Sr", "6c", 0, 0, 0.0995], ["Mg", "6c", 0, 0, 0.3081], ["Sb", "6c", 0, 0, 0.3813], ["Br", "6c", 0, 0, 0.1987]], "relaxed_in": "r²SCAN+rVV10", "starting_structure": "a calculated one from the Alexandria database"}, "ground_state": {"method": "r²SCAN+rVV10", "program": "dft", "energy_above_hull_meV_per_atom": 23, "magnetic_order": "none"}, "notes_on_the_results": {"notes": ["Two bands meet at the valence top, to within 5 meV."]}, "run_times": {"this_property": ["r²SCAN+rVV10 single point with band energies (8 atoms, 49 k-points, bands at 42 k-points): 16 s on 4 vCPUs (Intel Xeon).", "r²SCAN+rVV10 single point with band energies, 5 runs (8 atoms, 49 k-points): from 8 s (bands at 74 k-points) to 20 s (bands at 256 k-points) on 16 vCPUs (Intel Xeon), summing to 74 s.", "BoltzTraP2, band interpolation and Boltzmann transport (8 atoms, 6 bands, 493 irreducible k-points): 35 s on 4 vCPUs (AMD EPYC).", "Together these used 23 vCPU-minutes."]}}